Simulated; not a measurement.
{"formula": "Mg3Cu2Ga4", "space_group": "C2/m", "property": "plasma frequency and Fermi velocity", "method": {"name": "r²SCAN", "program": "The DFT code and BoltzTraP2 26.3.1", "known_error": "In our tests on 28 metals, its plasma frequencies missed the measured ones by 13% in the median and were mostly too high, most of all in the magnets Fe and FeSn, at 1.7 and 2.6 times the measured."}, "notes": ["BoltzTraP2 interpolated the bands from 2881 irreducible k-points. The sums over the Fermi surface are at 300 K, without spin–orbit coupling. The plasma frequency is Drude's, unscreened. All electrons are taken to have one mean free path λ, which isn't calculated. Correlations that make electrons heavier are left out."], "caution": "The crystal's structure or ground state is in some doubt; see the notes after the results.", "values": {"plasma_frequency_eV": 6.13, "rms_fermi_velocity_1e5_m_per_s": 9.21, "resistivity_times_mean_free_path_1e-16_ohm_m2": 12.7, "lowest_plasma_frequency_eV": 5.28, "highest_plasma_frequency_eV": 6.73, "resistivity_times_mean_free_path_along_best_axis_1e-16_ohm_m2": 10.7, "resistivity_times_mean_free_path_along_worst_axis_1e-16_ohm_m2": 16.7}, "structure": {"cell": {"a": 9.635, "b": 4.166, "c": 8.285, "beta": 114.59}, "sites": [["Mg", "2a", 0, 0, 0], ["Mg", "4i", 0.3192, 0, 0.37], ["Cu", "4i", 0.4104, 0, 0.7391], ["Ga", "4i", 0.0211, 0, 0.3576], ["Ga", "4i", 0.2626, 0, 0.9156]], "relaxed_in": "r²SCAN", "starting_structure": "a calculated one from the Alexandria database"}, "ground_state": {"method": "r²SCAN", "program": "dft", "energy_above_hull_meV_per_atom": 50, "magnetic_order": "none"}, "notes_on_the_results": {"notes": ["The plasma frequency is 6.73 eV at 12° from the normal to the ab plane, 6.28 along b and 5.28 at 12° from a, with a root mean square of 6.13. On their own k-mesh, these sums have 0.28 states per eV and atom at the Fermi level.", "The resistivity times λ is 10.7 × 10⁻¹⁶ Ω m² at 10° from the normal to the ab plane, 12.0 along b and 16.7 at 10° from a, with a harmonic mean of 12.7.", "The remaining notes are on the crystal's structure and ground state.", "The crystal's relaxation moved far from the starting structure."]}, "run_times": {"this_property": ["r²SCAN single point with band energies, 8 runs (9 atoms, 288 k-points): from 9 s (bands at 320 k-points) to 26 s (bands at 1,441 k-points) on 16 vCPUs (AMD EPYC), summing to 2.1 min.", "BoltzTraP2, band interpolation and Boltzmann transport, 4 runs (9 atoms, 5 bands): from 11 s (134 irreducible k-points) to 61 s (2,881 irreducible k-points) on 4 vCPUs (AMD EPYC), summing to 98 s.", "Together these used 40 vCPU-minutes."]}}